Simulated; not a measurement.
{"title": "The residual resistivity of TaC (rock salt) with H on sites of C, 2.9 for each 100 of all its sites, which is 6% of its C sites", "composition, at.%": {"Ta": 50.0, "C": 47.1, "H": 2.9}, "the perfect crystal": "TaC (rock salt), Fm-3m (225)", "series": ["The residual resistivity of TaC (rock salt) with H on sites of C", "The residual resistivity of TaC (rock salt) with defects, about 3 for each 100 of all the crystal's sites", "The residual resistivity of carbides with H on sites of C, about 3 for each 100 of all the crystal's sites"], "method": "The Kubo–Greenwood formula, summed by our own script on the levels and velocities of plane-wave PAW DFT in VASP 6.6.1, in r²SCAN, PBEsol and LDA, all on structures that PBEsol relaxed at 520 eV on 2×2×2 k-points. Each method has one self-consistent run on each cell, on 8 other inequivalent k-points, at 400 eV, with a Gaussian smearing of 0.1 eV and the PBE PAW datasets H, C and Ta. The runs have no spin, and no moments were tried. A periodic cell conducts perfectly by itself, so each one's conductivity, as a mean over directions, was summed with an added scattering rate η of 0.1 to 0.5 eV (a Lorentzian's half width), and fitted to 1/(ρ + aη) + cη. The result is the cells' mean ρ, and the extrapolation is our own. The atoms are at rest, so it leaves out phonons, as well as grain boundaries, surfaces, spin–orbit coupling and localisation beyond the cell.", "structures found by": "Three supercells of different shapes each had 104 Ta and 104 C sites. In each, 6 random C atoms were replaced by H. Each cell was shaken and relaxed on the learned potential PET-MAD, and PBEsol then relaxed its atoms and its cell. The disorder is frozen in, and wasn't annealed. We didn't calculate whether the crystal would hold so much, or would hold it in this form, so a real film may instead have other defects, clusters or a second phase.", "our tests": "We compared about 680 of our results with about 3 defects for each 100 sites, in PBEsol, with the dilute limit by another method and program, which they needn't match exactly. In hosts with ample carriers, about 530 defects with no spin gave a median of 0.99 times that limit, with four fifths between 0.78 and 1.22 times, and all between 0.3 and 2.5. Another 70 weak scatterers, whose limit is under 5 µΩ·cm, gave 0.8 to 2.3 times, and 34 that were run with spin 0.2 to 1.9. In semimetals and other hosts with few carriers, 46 gave 0.1 to 3.3 times. That leaves out the cases that we call unresolved and ten whose guests lay in another place, and no larger amount was compared. The functionals share these errors, so their spread is no bound on them.", "lab check": "This method narrowly passed its lab check on crystals. r²SCAN (or PBEsol, for three with moments) was off by a factor of 1.32 on average, where our limit for passing is 1.35, against the measured residual resistivities of 21 crystals with 2 to 26% of vacancies or solutes. It gave 0.6 to 1.3 times the measured value, but 3.5 times for one nitride whose perfect crystal is unstable. It put in the right order all ten pairs that differ only in amount, and whose measured values differ by over 20%. None had interstitials or exchanged atoms, and none was of NiAl, TiN, Ru, Mo, Rh or Ir.", "results": {"r²SCAN": {"the residual resistivity, in µΩ·cm": 32.9, "the same from each cell alone, µΩ·cm": [31.7, 39.1, 27.8], "the same from η of 0.2 to 0.6 eV, µΩ·cm": 37.0, "the same for the perfect crystal, which should give zero, µΩ·cm": 0.1, "states at the Fermi level, per eV and atom": 0.29, "the perfect crystal's states there": 0.31}, "PBEsol": {"the residual resistivity, in µΩ·cm": 32.8, "the same from each cell alone, µΩ·cm": [32.5, 37.9, 28.1], "the same from η of 0.2 to 0.6 eV, µΩ·cm": 36.8, "the same for the perfect crystal, which should give zero, µΩ·cm": 0.1, "states at the Fermi level, per eV and atom": 0.31, "the perfect crystal's states there": 0.32}, "LDA": {"the residual resistivity, in µΩ·cm": 32.7, "the same from each cell alone, µΩ·cm": [32.4, 38.0, 27.7], "the same from η of 0.2 to 0.6 eV, µΩ·cm": 36.7, "the same for the perfect crystal, which should give zero, µΩ·cm": 0.1, "states at the Fermi level, per eV and atom": 0.31, "the perfect crystal's states there": 0.32}}, "the methods' range, as % of their mean": 1, "the resistivity over the number of defects for each 100 of all the sites, µΩ·cm": {"r²SCAN": 11, "PBEsol": 11, "LDA": 11}, "each element's rough share of the states at the Fermi level within the atoms' spheres, in r²SCAN, %": {"Ta": 86, "C": 14, "H": 0}, "the relaxed cells, in PBEsol": {"density, g/cm³": 14.6, "the perfect crystal's density, g/cm³": 14.6, "swelling over the perfect crystal with as many sites, % by volume (unsure by 0.5 points or more)": -0.4, "the largest principal strain of any cell against the perfect crystal, at equal volumes, % (unsure by up to 2 points)": 0.1, "rms move of the atoms from their sites, Å": 0.03, "shortest and typical distance from an atom of the first element to the nearest of the second, Å": {"H–H": [3.06, 4.64], "H–C": [3.0, 3.08], "H–Ta": [2.06, 2.21], "C–C": [3.1, 3.13], "C–Ta": [2.13, 2.2], "Ta–Ta": [3.06, 3.1]}}, "the first cell": {"vectors, Å": [[6.66, -8.878, 6.656], [-11.089, -6.651, -0.001], [4.438, -6.658, -11.091]], "atoms, Å": [["H", 0.03, -15.56, -4.45], ["H", -2.25, -11.05, -6.61], ["H", 2.21, -13.31, 0.02], ["H", 2.2, -4.43, -4.46], ["H", 4.44, -6.64, 0.04], ["H", 2.21, -17.72, -4.46], ["C", -2.2, -17.74, -4.43], ["C", -2.22, -8.87, -8.87], ["C", 6.65, -15.54, -2.21], ["C", 8.88, -13.31, -2.21], ["C", 0.01, -17.74, -2.23], ["C", 2.22, -11.09, -6.65], ["C", 4.44, -8.87, -6.65], ["C", -4.43, -13.3, -6.65], ["C", 2.22, -13.33, -4.43], ["C", 4.45, -11.1, -4.44], ["C", -4.42, -15.53, -4.43], ["C", 2.22, -15.54, -2.23], ["C", 4.43, -13.32, -2.21], ["C", 6.66, -11.09, -2.22], ["C", -2.21, -15.53, -2.22], ["C", -4.43, -8.86, -6.68], ["C", 4.45, -15.53, 0.0], ["C", 6.66, -13.31, 0.0], ["C", -2.21, -17.76, 0.0], ["C", 0.0, -8.88, -6.65], ["C", 2.22, -6.65, -6.65], ["C", -6.66, -11.09, -6.65], ["C", -2.22, -13.3, -4.45], ["C", -0.01, -11.09, -4.44], ["C", 2.23, -8.88, -4.44], ["C", 4.44, -6.65, -4.43], ["C", -4.44, -11.08, -4.44], ["C", 0.01, -13.32, -2.22], ["C", 2.23, -11.1, -2.21], ["C", 4.44, -8.87, -2.22], ["C", -4.43, -13.32, -2.22], ["C", 0.01, -15.53, -0.02], ["C", 4.44, -11.1, 0.0], ["C", -4.43, -15.53, 0.0], ["C", -4.42, -6.66, -4.45], ["C", 4.44, -13.32, 2.22], ["C", 6.66, -11.09, 2.23], ["C", -2.21, -15.54, 2.22], ["C", -2.22, -8.88, -4.44], ["C", 0.0, -6.67, -4.44], ["C", -6.65, -8.87, -4.45], ["C", -2.22, -11.1, -2.22], ["C", 0.01, -8.88, -2.22], ["C", 2.22, -6.66, -2.22], ["C", -6.66, -11.1, -2.22], ["C", -2.21, -13.31, 0.0], ["C", 0.0, -11.1, 0.0], ["C", 2.22, -8.88, 0.0], ["C", -4.43, -11.1, 0.01], ["C", 0.01, -13.32, 2.23], ["C", 2.23, -11.1, 2.21], ["C", 4.44, -8.88, 2.22], ["C", -4.43, -13.32, 2.22], ["C", -6.66, -6.66, -2.22], ["C", 2.22, -13.32, 4.43], ["C", 4.44, -11.1, 4.44], ["C", -4.43, -15.53, 4.43], ["C", -4.44, -8.88, -2.22], ["C", -2.21, -6.66, -2.22], ["C", 0.01, -4.44, -2.22], ["C", -8.87, -8.87, -2.22], ["C", -2.21, -8.87, 0.01], ["C", 0.01, -6.67, 0.0], ["C", 2.23, -4.44, 0.0], ["C", -6.65, -8.88, 0.0], ["C", -2.22, -11.1, 2.23], ["C", 0.01, -8.88, 2.23], ["C", 2.23, -6.67, 2.21], ["C", -6.65, -11.08, 2.22], ["C", -2.21, -13.31, 4.45], ["C", 0.0, -11.09, 4.44], ["C", 2.22, -8.88, 4.43], ["C", 4.45, -6.65, 4.43], ["C", 0.01, -17.74, -6.66], ["C", -6.66, -4.44, 0.0], ["C", 6.66, -17.75, -4.44], ["C", 8.87, -15.53, -4.44], ["C", 0.01, -19.95, -4.44], ["C", -4.42, -6.67, 0.0], ["C", -2.22, -4.44, -0.01], ["C", -0.01, -2.2, 0.0], ["C", -8.87, -6.65, 0.0], ["C", -4.43, -8.87, 2.23], ["C", -2.21, -6.66, 2.23], ["C", 0.0, -4.44, 2.21], ["C", -4.43, -15.52, -8.88], ["C", 2.22, -15.54, -6.65], ["C", 4.43, -13.32, -6.65], ["C", 6.66, -11.09, -6.67], ["C", -2.21, -15.52, -6.65], ["C", 4.43, -15.54, -4.44], ["C", 6.66, -13.32, -4.44], ["C", -2.22, -13.3, -8.86], ["C", -0.01, -11.09, -8.87], ["C", 2.22, -8.88, -8.87], ["C", 4.45, -6.65, -8.86], ["C", -4.43, -11.08, -8.87], ["C", 0.0, -13.31, -6.65], ["Ta", 6.66, -13.31, -6.66], ["Ta", 2.23, -20.01, -4.43], ["Ta", 4.49, -17.76, -4.43], ["Ta", 6.65, -15.52, -4.43], ["Ta", 8.89, -13.31, -4.44], ["Ta", -0.01, -13.29, -8.85], ["Ta", 2.21, -11.09, -8.89], ["Ta", 4.44, -8.88, -8.88], ["Ta", -2.2, -17.73, -6.66], ["Ta", 0.02, -15.52, -6.68], ["Ta", 2.2, -13.34, -6.64], ["Ta", 4.43, -11.1, -6.66], ["Ta", -0.04, -17.79, -4.44], ["Ta", 2.27, -15.5, -4.44], ["Ta", 4.44, -13.31, -4.43], ["Ta", 6.69, -11.11, -4.45], ["Ta", 0.03, -19.95, -2.23], ["Ta", 2.23, -17.75, -2.19], ["Ta", 4.41, -15.55, -2.22], ["Ta", 6.65, -13.31, -2.22], ["Ta", -4.43, -13.28, -8.86], ["Ta", -2.22, -11.09, -8.94], ["Ta", -0.01, -8.89, -8.86], ["Ta", 2.23, -6.66, -8.87], ["Ta", -4.43, -15.52, -6.67], ["Ta", -2.2, -13.37, -6.65], ["Ta", 0.07, -11.11, -6.67], ["Ta", 2.21, -8.85, -6.67], ["Ta", 4.44, -6.66, -6.64], ["Ta", -2.26, -15.51, -4.44], ["Ta", -0.01, -13.25, -4.44], ["Ta", 2.22, -11.1, -4.42], ["Ta", 4.46, -8.87, -4.42], ["Ta", -2.19, -17.73, -2.21], ["Ta", 0.02, -15.52, -2.17], ["Ta", 2.22, -13.32, -2.28], ["Ta", 4.43, -11.09, -2.22], ["Ta", 0.0, -17.75, -0.02], ["Ta", 2.22, -15.57, -0.01], ["Ta", 4.5, -13.31, -0.01], ["Ta", 6.66, -11.1, 0.02], ["Ta", -4.5, -11.09, -6.68], ["Ta", -2.2, -8.81, -6.67], ["Ta", 0.01, -6.65, -6.65], ["Ta", 2.22, -4.44, -6.69], ["Ta", -4.43, -13.3, -4.43], ["Ta", -2.23, -11.1, -4.38], ["Ta", -0.01, -8.88, -4.44], ["Ta", 2.22, -6.71, -4.43], ["Ta", -4.43, -15.53, -2.2], ["Ta", -2.2, -13.33, -2.25], ["Ta", 0.03, -11.12, -2.21], ["Ta", 2.23, -8.87, -2.2], ["Ta", 4.43, -6.65, -2.28], ["Ta", -2.21, -15.55, -0.01], ["Ta", -0.05, -13.3, 0.0], ["Ta", 2.22, -11.05, 0.01], ["Ta", 4.44, -8.94, 0.0], ["Ta", -2.21, -17.71, 2.23], ["Ta", 0.03, -15.53, 2.21], ["Ta", 2.23, -13.32, 2.26], ["Ta", 4.45, -11.09, 2.21], ["Ta", -6.6, -11.08, -4.41], ["Ta", -4.44, -8.86, -4.43], ["Ta", -2.22, -6.66, -4.43], ["Ta", -0.05, -4.44, -4.43], ["Ta", -4.46, -11.1, -2.2], ["Ta", -2.22, -8.87, -2.23], ["Ta", 0.02, -6.64, -2.24], ["Ta", 2.23, -4.45, -2.16], ["Ta", -4.38, -13.3, 0.0], ["Ta", -2.22, -11.08, -0.01], ["Ta", 0.01, -8.9, 0.0], ["Ta", 2.17, -6.67, -0.01], ["Ta", -4.45, -15.53, 2.21], ["Ta", -2.21, -13.32, 2.25], ["Ta", 0.02, -11.11, 2.22], ["Ta", 2.23, -8.88, 2.22], ["Ta", 4.43, -6.65, 2.26], ["Ta", -2.22, -15.53, 4.44], ["Ta", 0.0, -13.3, 4.44], ["Ta", 2.21, -11.09, 4.41], ["Ta", 4.45, -8.88, 4.43], ["Ta", -6.66, -8.9, -2.24], ["Ta", -4.44, -6.66, -2.23], ["Ta", -2.2, -4.44, -2.21], ["Ta", 0.01, -2.23, -2.23], ["Ta", -6.65, -11.06, -0.01], ["Ta", -4.43, -8.89, -0.01], ["Ta", -2.21, -6.65, 0.0], ["Ta", 0.01, -4.43, -0.01], ["Ta", -4.44, -11.11, 2.23], ["Ta", -2.21, -8.87, 2.24], ["Ta", 0.02, -6.65, 2.23], ["Ta", 2.23, -4.45, 2.21], ["Ta", -4.42, -13.29, 4.43], ["Ta", -2.21, -11.09, 4.42], ["Ta", -0.01, -8.89, 4.44], ["Ta", -8.88, -8.88, -0.02], ["Ta", -6.64, -6.65, 0.01], ["Ta", -4.44, -4.45, 0.01], ["Ta", -2.22, -2.23, 0.01], ["Ta", 11.08, -15.52, -4.43], ["Ta", -6.65, -8.87, 2.23]]}, "run_times": ["relaxations with the learned potential PET-MAD, and not DFT, 4 runs (208 atoms): 41 to 67 s each on 4 vCPUs (AMD EPYC).", "PBEsol relaxation, in VASP, 4 runs (208 atoms): 468 to 2,050 s each on 32 vCPUs (AMD EPYC).", "r²SCAN single point with optical matrix elements, in VASP, 6 runs (208 atoms): 1,004 to 1,545 s each on 32 vCPUs (AMD EPYC, Intel Xeon).", "PBEsol single point with optical matrix elements, in VASP, 6 runs (208 atoms): 798 to 1,244 s each on 32 vCPUs (AMD EPYC).", "LDA single point with optical matrix elements, in VASP, 6 runs (208 atoms): 655 to 1,657 s each on 32 vCPUs (AMD EPYC)."]}